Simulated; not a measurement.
{"formula": "LaCuO2", "space_group": "P6_3/mmc", "property": "effective masses", "method": {"name": "r²SCAN without spin–orbit coupling or phonons, as the bare bands' conductivity masses, averaged over each edge's carriers at 300 K", "program": "The DFT code and BoltzTraP2 26.3.1", "known_error": "We have no test on bands as narrow as its holes', whose masses depend strongly on the functional, and whose real carriers often hop as small polarons, while in our tests the electrons' masses of 12 semiconductors were 8% off HSE06's."}, "notes": ["A carrier's mass is the harmonic mean over directions.", "The distance to the next band is the least at one k-point, among the states within 0.1 eV of the edge.", "The remaining notes are on the crystal's structure and ground state.", "r²SCAN binds monovalent Cu in oxides too weakly against divalent Cu and the metal, by about 0.1 eV for each Cu atom in our test against measurement. So it makes Cu₂O unstable against CuO and Cu, though the real one is stable.", "r²SCAN puts Cu's and Ag's filled d levels too high, so such a compound's gap is typically 0.8 to 1.5 eV too narrow, and can close."], "caution": "Some of these results are doubtful; see the notes after them.", "structure": {"cell": {"a": 3.851, "c": 11.267}, "sites": [["La", "2a", 0, 0, 0], ["Cu", "2c", "1/3", "2/3", 0.25], ["O", "4f", "1/3", "2/3", 0.0907]], "relaxed_in": "r²SCAN", "starting_structure": "a calculated one from the Open Quantum Materials Database"}, "values": {"electron_mass_mₑ": 0.93, "electron_masses_by_direction_mₑ": {"in the ab plane": 0.82, "along c": 1.2}, "electron_density_of_states_mass_mₑ": 2.5, "effective_density_of_conduction_states_at_300_K_per_cm3": 1e+20, "conduction_bottom_at": "M", "distance_to_the_next_conduction_band_eV": 0.28, "hole_mass_mₑ": 3.7, "hole_masses_by_direction_mₑ": {"in the ab plane": 9.9, "along c": 1.6}, "hole_density_of_states_mass_mₑ": 16, "effective_density_of_valence_states_at_300_K_per_cm3": 1.7e+21, "valence_top_at": "Γ", "distance_to_the_next_valence_band_eV": 0.0}, "ground_state": {"method": "r²SCAN", "program": "dft", "energy_above_hull_meV_per_atom": 19, "magnetic_order": "none"}, "notes_on_the_results": {"notes": ["Two bands meet at the valence top.", "HSE06 puts the valence top at H, so the holes' masses may differ from these."]}, "run_times": {"this_property": ["r²SCAN single point with band energies, 2 runs (8 atoms, 72 k-points): 6 s (bands at 48 k-points) and 11 s (bands at 78 k-points) on 4 vCPUs (AMD EPYC).", "r²SCAN single point with band energies, 4 runs (8 atoms, 72 k-points): from 5 s (bands at 243 k-points) to 10 s (bands at 320 k-points) on 16 vCPUs (AMD EPYC), summing to 29 s.", "BoltzTraP2, band interpolation and Boltzmann transport (8 atoms, 8 bands, 581 irreducible k-points): 39 s on 4 vCPUs (Intel Xeon).", "Together these used 11 vCPU-minutes."]}}